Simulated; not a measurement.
{"formula": "CeCuAl3", "space_group": "I4mm", "property": "electric field gradients and quadrupole couplings", "method": {"name": "r²SCAN", "program": "dft", "known_error": "In our tests on 74 crystals, none a known magnet or with a U, 83 quadrupole couplings lay typically 10% from the measured ones, but small ones can be far off, and in four salts with nearly degenerate d orbitals Fe's Mössbauer splittings were mostly 1.6 to 3 times too large."}, "notes": ["The gradients are for atoms at rest. Vzz is the tensor's principal value of largest size. A coupling is the size of eQVzz/h, for the isotope's tabulated quadrupole moment Q (Stone, IAEA, INDC(NDS)-0833, 2021). A site's number counts its element's sites in the structure's order.", "Spin–orbit coupling is left out, which can move the gradients at and beside Ce. In our tests it moved some heavy elements' by next to nothing, and Bi's in Bi₂Se₃ by over half.", "The gradients are those of the magnetic state, whose order, uneven filling of the orbitals or slight distortion can give a site a gradient or an asymmetry that the structure's symmetry forbids. Where it makes a site's atoms differ, the largest is given. An NQR line leaves out the hyperfine field of that order, which would split it.", "The remaining notes are on the crystal's structure and ground state.", "r²SCAN leaves the 4f electron of trivalent Ce at the Fermi level, which can make an insulator a metal. A partly filled 4f shell has several states in r²SCAN, and a calculation can end in one that is up to 0.1 eV per atom above the lowest.", "r²SCAN can give a metal moments that are too large, or that the real one lacks, and can choose the wrong order."], "caution": "Some of these results are doubtful; see the notes after them.", "structure": {"cell": {"a": 4.228, "c": 10.621}, "sites": [["Ce", "2a", 0, 0, 0], ["Cu", "2a", 0, 0, 0.3655], ["Al", "2a", 0, 0, 0.5907], ["Al", "4b", 0, 0.5, 0.2491]], "relaxed_in": "r²SCAN", "starting_structure": "a calculated one from the Materials Project"}, "values": {"sites": {"Ce": {"Vzz_1e21_V_per_m2": null}, "Cu": {"Vzz_1e21_V_per_m2": 0.64, "asymmetry": 0.02, "Vzz_axis": "along c (towards a neighbouring Al)", "isotope": "63Cu", "quadrupole_coupling_size_MHz": 3.42, "highest_NQR_line_MHz": 1.71}, "Al1": {"Vzz_1e21_V_per_m2": -0.34, "asymmetry": 0.0, "isotope": "27Al", "quadrupole_coupling_size_MHz": 1.19, "highest_NQR_line_MHz": 0.358}, "Al2": {"Vzz_1e21_V_per_m2": 1.86, "asymmetry": 0.62, "isotope": "27Al", "quadrupole_coupling_size_MHz": 6.58, "highest_NQR_line_MHz": 1.85}}}, "ground_state": {"method": "r²SCAN", "program": "dft", "energy_above_hull_meV_per_atom": 0, "magnetic_order": "antiferromagnetic", "kind_of_order_is_decided_in_this_method": false}, "notes_on_the_results": {"notes": ["In 10²¹ V/m², Vzz comes out as +6.17 (asymmetry 0.01) at Ce. That isn't given as a value, since the f shell may be partly filled, and this calculation can't be relied on for which of its orbitals are filled.", "At Cu, a coarser mesh of k-points changes the gradient by 10%.", "By Löwdin's projections, Cu's d orbitals hold 9.69 electrons, and dxy + dx²−y² − (dxz + dyz)/2 − dz² is 0.00, with z along the axis of Vzz. These counts move charge from anions to cations, so they compare only between sites with like neighbours, and to about 0.03 electron. A positive imbalance makes Vzz more positive, but uneven p orbitals, which aren't counted, often outweigh it.", "At Al1 and Al2, a coarser mesh of k-points may change the gradient by up to a quarter, or by 0.04 × 10²¹ V/m² where it is small.", "The remaining notes are on the crystal's structure and ground state.", "The magnetic order is undecided, since the lowest states are too close to rank with confidence."]}, "run_times": {"this_property": ["r²SCAN single point with electric field gradients, 2 runs (10 atoms, spin-polarised): 6.1 min (2,160 k-points) and 13 min (972 k-points) on 16 vCPUs (AMD EPYC).", "r²SCAN single point (10 atoms, 576 k-points, spin-polarised): 7.0 min on 16 vCPUs (AMD EPYC).", "Together these used 7.0 vCPU-hours."]}}